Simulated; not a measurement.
{"formula": "Mo2C", "space_group": "Pbcn", "property": "shifts of the vibrations at Γ with pressure", "method": {"name": "harmonic modes at Γ, from force constants by perturbation theory in r²SCAN, in cells with 2% less and more volume, with the shape and atoms relaxed", "program": "The DFT code, with our own scripts for the modes and their slopes", "known_error": "In our only test on a metal, Sb, the slope was nearly twice the measured one, while in 14 insulators without moments, half of 62 measured slopes, all under 10 cm⁻¹ per GPa, were met within 0.4."}, "notes": ["A Grüneisen parameter is −d ln ν/d ln V, and a slope is that times the frequency over the bulk modulus, both at zero pressure and 0 K.", "In our tests, two codes' Grüneisen parameters differed by up to 0.15 for lines above 170 cm⁻¹, and mostly by up to 0.4 for those from 90 to 150, and none under 90 was compared. For a line near 90 cm⁻¹ that pressure softens fast, they were −5.9 and −4.4.", "The k-points can move a metal's low modes far: in our tests a denser mesh raised one by half in one metal, and made a large imaginary one real in another."], "caution": "Some of these results are doubtful; see the notes after them.", "structure": {"cell": {"a": 4.721, "b": 6.053, "c": 5.211}, "sites": [["Mo", "8d", 0.2456, 0.1223, 0.0797], ["C", "4c", 0, 0.3778, 0.25]], "relaxed_in": "r²SCAN", "starting_structure": "a calculated one from the Materials Project"}, "values": {"highest_mode_slope_cm-1_per_GPa": 3.2, "highest_mode_gruneisen_parameter": 1.41, "least_gruneisen_parameter_of_modes_from_50_cm-1": 0.9, "modes": [{"frequency_cm-1": 135, "symmetry": "Ag", "allowed_in": "Raman", "gruneisen_parameter": 3.1, "slope_cm-1_per_GPa": 1.4, "kinetic_energy_and_motion": "Mo 100%"}, {"frequency_cm-1": 138, "symmetry": "B1g", "allowed_in": "Raman", "gruneisen_parameter": 3.4, "slope_cm-1_per_GPa": 1.5, "kinetic_energy_and_motion": "Mo 98%"}, {"frequency_cm-1": 141, "symmetry": "B3g", "allowed_in": "Raman", "gruneisen_parameter": 2.1, "slope_cm-1_per_GPa": 0.9, "kinetic_energy_and_motion": "Mo 100%"}, {"frequency_cm-1": 157, "symmetry": "B1u", "allowed_in": "infrared", "gruneisen_parameter": 0.9, "slope_cm-1_per_GPa": 0.5, "kinetic_energy_and_motion": "Mo 99%"}, {"frequency_cm-1": 162, "symmetry": "B3u", "allowed_in": "infrared", "gruneisen_parameter": 1.8, "slope_cm-1_per_GPa": 0.9, "kinetic_energy_and_motion": "Mo 95%"}, {"frequency_cm-1": 164, "symmetry": "B3g", "allowed_in": "Raman", "gruneisen_parameter": 1.2, "slope_cm-1_per_GPa": 0.6, "kinetic_energy_and_motion": "Mo 94%"}, {"frequency_cm-1": 168, "symmetry": "Au", "allowed_in": "neither Raman nor infrared", "gruneisen_parameter": 1.1, "slope_cm-1_per_GPa": 0.6, "kinetic_energy_and_motion": "Mo 99%"}, {"frequency_cm-1": 177, "symmetry": "B2g", "allowed_in": "Raman", "gruneisen_parameter": 2.68, "slope_cm-1_per_GPa": 1.5, "kinetic_energy_and_motion": "Mo 100%"}, {"frequency_cm-1": 181, "symmetry": "Ag", "allowed_in": "Raman", "gruneisen_parameter": 1.68, "slope_cm-1_per_GPa": 1.0, "kinetic_energy_and_motion": "Mo 99%"}, {"frequency_cm-1": 182, "symmetry": "B3u", "allowed_in": "infrared", "gruneisen_parameter": 1.35, "slope_cm-1_per_GPa": 0.8, "kinetic_energy_and_motion": "Mo 96%"}, {"frequency_cm-1": 187, "symmetry": "B2u", "allowed_in": "infrared", "gruneisen_parameter": 1.18, "slope_cm-1_per_GPa": 0.7, "kinetic_energy_and_motion": "Mo 97%"}, {"frequency_cm-1": 187, "symmetry": "B2g", "allowed_in": "Raman", "gruneisen_parameter": 1.76, "slope_cm-1_per_GPa": 1.1, "kinetic_energy_and_motion": "Mo 98%"}, {"frequency_cm-1": 192, "symmetry": "B1g", "allowed_in": "Raman", "gruneisen_parameter": 1.36, "slope_cm-1_per_GPa": 0.8, "kinetic_energy_and_motion": "Mo 95%"}, {"frequency_cm-1": 194, "symmetry": "Au", "allowed_in": "neither Raman nor infrared", "gruneisen_parameter": 2.75, "slope_cm-1_per_GPa": 1.7, "kinetic_energy_and_motion": "Mo 100%"}, {"frequency_cm-1": 195, "symmetry": "B1u", "allowed_in": "infrared", "gruneisen_parameter": 2.33, "slope_cm-1_per_GPa": 1.5, "kinetic_energy_and_motion": "Mo 99%"}, {"frequency_cm-1": 207, "symmetry": "B3g", "allowed_in": "Raman", "gruneisen_parameter": 2.13, "slope_cm-1_per_GPa": 1.4, "kinetic_energy_and_motion": "Mo 99%"}, {"frequency_cm-1": 217, "symmetry": "B1g", "allowed_in": "Raman", "gruneisen_parameter": 1.24, "slope_cm-1_per_GPa": 0.9, "kinetic_energy_and_motion": "Mo 95%"}, {"frequency_cm-1": 237, "symmetry": "Ag", "allowed_in": "Raman", "gruneisen_parameter": 1.28, "slope_cm-1_per_GPa": 1.0, "kinetic_energy_and_motion": "Mo 94%"}, {"frequency_cm-1": 249, "symmetry": "Au", "allowed_in": "neither Raman nor infrared", "gruneisen_parameter": 2.07, "slope_cm-1_per_GPa": 1.7, "kinetic_energy_and_motion": "Mo 100%"}, {"frequency_cm-1": 253, "symmetry": "B2u", "allowed_in": "infrared", "gruneisen_parameter": 2.05, "slope_cm-1_per_GPa": 1.7, "kinetic_energy_and_motion": "Mo 100%"}, {"frequency_cm-1": 315, "symmetry": "B2g", "allowed_in": "Raman", "gruneisen_parameter": 1.68, "slope_cm-1_per_GPa": 1.7, "kinetic_energy_and_motion": "Mo 99%"}, {"frequency_cm-1": 591, "symmetry": "B1g", "allowed_in": "Raman", "gruneisen_parameter": 1.85, "slope_cm-1_per_GPa": 3.5, "kinetic_energy_and_motion": "C 93%; stretches Mo–C"}, {"frequency_cm-1": 592, "symmetry": "B3g", "allowed_in": "Raman", "gruneisen_parameter": 1.74, "slope_cm-1_per_GPa": 3.4, "kinetic_energy_and_motion": "C 94%; stretches Mo–C"}, {"frequency_cm-1": 601, "symmetry": "B2u", "allowed_in": "infrared", "gruneisen_parameter": 1.92, "slope_cm-1_per_GPa": 3.8, "kinetic_energy_and_motion": "C 91%; stretches Mo–C"}, {"frequency_cm-1": 603, "symmetry": "B1u", "allowed_in": "infrared", "gruneisen_parameter": 1.66, "slope_cm-1_per_GPa": 3.3, "kinetic_energy_and_motion": "C 99%; stretches Mo–C"}, {"frequency_cm-1": 609, "symmetry": "B3u", "allowed_in": "infrared", "gruneisen_parameter": 1.75, "slope_cm-1_per_GPa": 3.5, "kinetic_energy_and_motion": "C 90%; stretches Mo–C"}, {"frequency_cm-1": 635, "symmetry": "Ag", "allowed_in": "Raman", "gruneisen_parameter": 1.81, "slope_cm-1_per_GPa": 3.7, "kinetic_energy_and_motion": "C 93%; stretches Mo–C"}, {"frequency_cm-1": 639, "symmetry": "B1u", "allowed_in": "infrared", "gruneisen_parameter": 1.56, "slope_cm-1_per_GPa": 3.2, "kinetic_energy_and_motion": "C 93%; stretches Mo–C"}, {"frequency_cm-1": 651, "symmetry": "B3u", "allowed_in": "infrared", "gruneisen_parameter": 1.43, "slope_cm-1_per_GPa": 3.0, "kinetic_energy_and_motion": "C 95%; stretches Mo–C"}, {"frequency_cm-1": 656, "symmetry": "B1g", "allowed_in": "Raman", "gruneisen_parameter": 1.56, "slope_cm-1_per_GPa": 3.3, "kinetic_energy_and_motion": "C 95%; stretches Mo–C"}, {"frequency_cm-1": 665, "symmetry": "Au", "allowed_in": "neither Raman nor infrared", "gruneisen_parameter": 1.63, "slope_cm-1_per_GPa": 3.5, "kinetic_energy_and_motion": "C 98%; stretches Mo–C"}, {"frequency_cm-1": 671, "symmetry": "B2g", "allowed_in": "Raman", "gruneisen_parameter": 1.56, "slope_cm-1_per_GPa": 3.4, "kinetic_energy_and_motion": "C 98%; stretches Mo–C"}, {"frequency_cm-1": 694, "symmetry": "B3g", "allowed_in": "Raman", "gruneisen_parameter": 1.41, "slope_cm-1_per_GPa": 3.2, "kinetic_energy_and_motion": "C 99%; stretches Mo–C"}], "bulk_modulus_GPa": 307, "percent_change_of_axes_for_1_percent_of_volume": {"a": 0.32, "b": 0.35, "c": 0.33}}, "measured": ["Measured: bulk modulus 307 GPa (by high-pressure x-ray diffraction)."], "ground_state": {"method": "r²SCAN", "program": "dft", "energy_above_hull_meV_per_atom": 0, "magnetic_order": "none"}, "notes_on_the_results": {"notes": ["If it's really a metal, free electrons largely hide the infrared lines.", "A separate calculation of its harmonic spectrum, by frozen waves, found no imaginary mode at its own wavevectors."]}, "run_times": {"this_property": ["r²SCAN relaxation in a fixed cell, 6 runs (12 atoms, 588 k-points): from 13 s (3 steps) to 19 s (4 steps) on 16 vCPUs (AMD EPYC), summing to 93 s.", "r²SCAN DFPT Γ-point phonons with their ground state, 3 runs (12 atoms, 588 k-points): 11 min each on 16 vCPUs (AMD EPYC), summing to 32 min.", "Together these used 9.0 vCPU-hours."]}}